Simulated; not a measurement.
{"formula": "Sr2HfO4", "space_group": "I4/mmm", "property": "point defect", "of": {"defect": "Li on Sr's site"}, "method": {"name": "r²SCAN supercell at one k-point, searched from several starting structures in PBEsol, corrected for its size, and set against HSE06's band edges", "program": "VASP 6.6.1, with our DFT code for the band edges and the permittivity, and pydefect 0.10.1 for the correction", "known_error": "Twenty-four acceptors' levels were 0.26 eV from measured ones on average, and mostly too deep, and localised holes were up to 0.8 eV too deep; formation energies were 0.5 eV off for Schottky and Frenkel pairs, nearly all in halides, and a like calculation of neutral oxygen vacancies was 0.8 eV off."}, "notes": ["Charges from +1 to −1 were calculated, in a supercell of 63 atoms whose images lie 10.8 Å apart. There, at one mean-value k-point, away from Γ, VASP relaxed ten defect structures with PBEsol, and then, with r²SCAN, the best at each charge that the defect held. A relaxation stops, often at its first step in the second functional, once it is predicted to gain under 4 meV more in the first or 8 meV in the second, and that gain is counted. One that runs out of steps may have up to 50 meV left. The size correction (after Kumagai and Oba) uses a static permittivity of 16 to 92 by axis.", "This Li has no valence electron left to give once the defect's charge is −1, so at +1 the further holes are on the host's atoms. Only the nearest neighbours are listed, so longer bonds may be left out. HSE06 often makes so wide a gap too narrow, by a few tenths of an eV or, in the widest, by over 2 eV, so levels may lie further from one edge or both than is given, and one just inside the true gap may be missed. The edges' error also passes into the formation energies of charged states, and of those with a shallow or localised carrier.", "The remaining notes are on the crystal's structure and ground state.", "The gap in r²SCAN is typically 20 to 30% too narrow, by our tests."], "caution": "Some of these results are doubtful; see the notes after them.", "structure": {"cell": {"a": 4.09, "c": 12.745}, "sites": [["Sr", "4e", 0, 0, 0.3526], ["Hf", "2a", 0, 0, 0], ["O", "4c", 0, 0.5, 0], ["O", "4e", 0, 0, 0.1643]], "relaxed_in": "r²SCAN", "starting_structure": "a calculated one from the Materials Project"}, "values": {"host_band_gap_eV": 5.27, "stable_charges": [1, 0, -1], "transition_levels": [{"charges": "+1/0", "above_valence_band_eV": null, "below_conduction_band_eV": null}, {"charges": "0/-1", "above_valence_band_eV": 1.15, "below_conduction_band_eV": 4.12, "kind": "hole localised at the defect"}], "formation_energy_with_fermi_level_at_valence_band_top_eV": {"+1": 1.24, "0": 1.78, "-1": 2.92}, "formation_energy_with_fermi_level_in_mid_gap_eV": 0.29, "growth_for_these_energies": {"favours_the_defect": "most", "chemical_potentials_from_elements_at_0_K_eV": {"Li": -2.42, "Sr": -4.85}, "in_equilibrium_with": ["the phases into which the crystal would decompose, in its place", "O₂ gas at 1000 K and 1 bar", "solid SrO from the Materials Project", "solid Li₂O from the Materials Project"]}, "unpaired_electrons": {"+1": 0, "0": 1, "-1": 0}, "capture_of_a_carrier": {"charge_before": 0, "captures": "electron", "zero_phonon_line_eV": 4.12, "relaxation_energy_eV": 1.34, "mean_phonon_energy_meV": 50, "huang_rhys_factor": null, "classical_barrier_to_nonradiative_capture_eV": 1.44, "emission_peak_if_radiative_eV": 2.78, "emission_width_at_300_K_eV": 0.7}}, "ground_state": {"method": "r²SCAN", "program": "our DFT code", "energy_above_hull_meV_per_atom": 25, "magnetic_order": "none"}, "notes_on_the_results": {"notes": ["The perfect crystal gains by a distortion that a defect or a carrier set off in another calculation, so it is probably unstable at 0 K, and these numbers are for the undistorted form.", "Aligned by the mean electrostatic potential, HSE06's valence-band top lies 0.69 eV below r²SCAN's, and its conduction-band bottom 0.33 eV above r²SCAN's, whose gap is 4.25 eV with the supercell's settings. These values leave out spin–orbit coupling, which hardly changes the ground state's gap. Unless it is said below, a deep level stays put while those edges move, so its depth changes by that edge's shift.", "The level (+1/0) isn't settled, since if the localised hole comes out too deep, it comes out too near the valence band. The crossing (+1/−1) doesn't depend on that, and lies 0.84 eV above the valence-band top. At the level (0/−1) the hole is localised on a pair of O that were 2.85 Å apart. Its energy is taken from the orbital that it empties, in the distorted cell with that orbital filled, since r²SCAN would spread it out, and moves with the valence-band top from r²SCAN to HSE06.", "At a charge of −1, it has 4 O at 2.00 to 2.48 Å, where Sr had 9 O at 2.40 to 2.90 Å (of which 5 O are now 3.34 to 4.09 Å away), and lies 1.2 Å off the site. At a charge of +1, it has 4 O at 2.08 to 2.14 Å, where Sr had 9 O at 2.40 to 2.90 Å (of which 5 O are now 3.47 to 3.88 Å away), and lies 0.9 Å off the site, and one O atom has moved 1.3 Å off its site, and two O have formed a bond of 1.53 Å. At a charge of 0 the defect has the localised hole. It is shared by two O, which close from 2.85 to 2.39 Å and hold 56% and 29% of its orbital.", "These energies put the crystal 25 meV per atom above its competing phases of other formulas, which is within the functional's error, so it is taken as level with them, which narrows the chemical potentials' range or fixes them.", "At a charge of 0 the defect can capture an electron from the conduction-band bottom, which frees 4.12 eV. The atoms then move, by 9.5 amu^½ Å in mass-weighted distance, and give 1.34 eV to phonons, so the emission peaks at 2.78 eV. Of that relaxation, 0.41 eV is the correction for the cell's size, mostly for the ions' polarisation beyond it. The motion and its forces are only those within the cell. By the forces that set off that motion, the phonons' mean energy is 50 meV, and so the Huang–Rhys factor is 27. That makes the band 0.61 eV wide at half its height in the cold, and 0.70 eV at 300 K. The two states' parabolas cross 1.4 eV up, which is the classical barrier to capture without light. Any error in HSE06's gap passes into these energies. Stiff modes rule the phonons' mean energy, and far softer ones the atoms' motion, so that Huang–Rhys factor can't be trusted. In our tests in GaN, this method's emission peaks were 0.15 to 0.9 eV too low.", "By this method a hole also traps itself in the perfect crystal, by 0.80 eV, so no more than the rest of its depth binds it to the defect.", "These numbers aren't settled, and are only for information. Counted from the valence-band top, the runs put the level (+1/0) at 0.54 eV.", "O₂ is taken as no richer than at 1000 K and 1 bar, and all else is at 0 K. With the Fermi level less than 2.34 eV below the conduction-band bottom its energy is below zero, so it would form until it had pushed the Fermi level back.", "The remaining notes are on the crystal's structure and ground state.", "Another structure of this formula, one from the Materials Project in space group P4_2/ncm, lies 13 meV per atom below the crystal."]}, "run_times": {"this_property": ["Our DFT code, r²SCAN single point (7 atoms, 100 k-points): 8 s on 4 vCPUs (AMD EPYC).", "Our DFT code, HSE06 single point with band energies (7 atoms, 75 k-points, bands at 3 k-points): 24 s on 16 vCPUs (AMD EPYC).", "Our DFT code, r²SCAN single point with band energies (7 atoms, 243 k-points, bands at 4 k-points): 8 s on 4 vCPUs (AMD EPYC).", "Our DFT code, r²SCAN DFPT Γ-point phonons, permittivity and Born charges with their ground state (7 atoms, 100 k-points, further k-points of its own for the field's response): 38 s on 4 vCPUs (AMD EPYC).", "pydefect, finite-size charge corrections, 24 runs: 2 to 4 s each on 4 vCPUs, summing to 64 s.", "Its runs, timed or not, include those on the perfect crystal, and any on an element, but not those behind its hull of competing phases."]}}